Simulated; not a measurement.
{"material": "amorphous GeO₂ on InP", "family": "amorphous insulators on silicon, germanium and other cubic channels", "design": {"channel": "InP", "host": "Ge", "guest": null, "share": 0.2, "nitrogen": 0}, "what": "one periodic stack of amorphous GeO₂ and InP(001), with two interfaces", "formula": "In48Ge53O118P40", "method": "A stack is periodic, with two abrupt interfaces on InP(001), and has no native oxide, interlayer, hydrogen or fixed charge. Both of the channel's faces end in In. The insulator has just enough extra anions to take the electrons of the faces' cut bonds. The insulator was melted and quenched between the faces by the learned potential PET-MAD, with every mass set to 25 u, under restraints that keep the channel whole, its back bonds free of anions, the anions apart and the film unpolarised. Then r²SCAN relaxed it for up to about eight steps at one k-point, with the channel's inner planes held, and lined up the two sides by the potentials at their atoms. The insulator's edges are medians over 6 cells of the glass alone, which PET-MAD quenched and r²SCAN relaxed. They are from PBE0 with 1/ε∞ of exact exchange, in one snapshot of PET-MAD's zero-point and 300 K vibrations. The channel's edges are HSE06's at r²SCAN's lattice, with the valence edge raised as spin–orbit coupling raises r²SCAN's. The code is our DFT code, but for the channel's lattice and spin–orbit shift and the glass's ε∞, which are VASP's.", "check_against_measurements": {"summary": "This method failed its check, against internal photoemission from one group on 12 channels and photoemission from seven groups on silicon. Between channels, a change in the insulator's conduction edge over the channel's valence edge was 0.68 eV off (root mean square), where 0.5 was allowed and predicting no change gives 0.70. A change of insulator was 0.69 eV off for electrons, against 0.64, and 0.87 for holes, against 0.92. Without silica, both were about twice as far off as predicting no change. Against internal photoemission, the conduction edges of insulators other than silica lay 0.5 eV too low on silicon, on average, and 0.5 eV too high on germanium. Barriers for holes were 0.7 eV too high on average, and Al₂O₃'s and HfO₂'s on silicon 0.9 to 2.3 eV too high. Nine of the alloy channels weren't compared, SiGe among them. The channel's gap, which the barrier for electrons subtracts, is unchecked, as are the density, the permittivity and the bonds.", "properties": {}}, "caveats": ["The potential feels no long-range field, and it sets where the ions near the interface end up, and so the interface's dipole. Melting eight pairs again in r²SCAN moved their mean barriers by up to 0.7 eV, and the standard errors leave that out.", "A stack has a gap if r²SCAN gives it over 0.3 eV at its one k-point. The others are averaged in, and the mean is unsound if they are the majority.", "By our own rule, a cell is partly crystallised if its cations' strongest Bragg peak is over half a perfect crystal's. Glassy ones have 0.15 to 0.4 of it, and some lie between.", "The hybrid's gaps of these glasses can miss those of real films by about 2 eV either way. Silica's is 9.9 eV against a measured 8.9 (Afanas'ev and Stesmans, 2000)."], "this_stack": {"electron_barrier_ev": 1.309, "hole_barrier_ev": 4.007, "r2scan_gap_at_one_k_point_ev": 1.576}, "mean_of_all_stacks": {"electron_barrier_ev": 1.471, "hole_barrier_ev": 3.845, "percent_with_a_gap": 70.0}, "partly_crystallised": false, "strongest_bragg_peak_of_the_cations": 0.165, "mean_atom_of_the_channel_faces": {"bonds_to_insulator_anions": 2.625, "bonds_to_insulator_cations": 0.0, "bonds_along_the_face": 0.0, "share_with_under_four_bonds": 0.0}, "largest_force_left_ev_angstrom": 0.16, "quench_ps": 13.8, "structure_from_learned_potential": {"lattice_angstrom": [[11.81, 0.0, 0.0], [0.0, 11.81, 0.0], [0.0, 0.0, 35.879]], "sites_fractional": [["In", 0.9925, 0.9942, 0.4008], ["In", 0.2147, 0.2376, 0.4236], ["In", 0.9854, 0.4353, 0.4179], ["In", 0.2783, 0.7726, 0.4257], ["In", 0.5092, 0.9931, 0.3978], ["In", 0.7368, 0.2429, 0.403], ["In", 0.5187, 0.5478, 0.4112], ["In", 0.802, 0.7224, 0.4257], ["P", 0.1308, 0.3649, 0.3707], ["P", 0.3643, 0.1303, 0.3749], ["P", 0.1309, 0.858, 0.372], ["P", 0.3743, 0.6436, 0.3705], ["P", 0.6124, 0.3839, 0.3713], ["P", 0.8751, 0.1301, 0.3633], ["P", 0.6445, 0.8616, 0.3669], ["P", 0.8859, 0.6007, 0.3756], ["In", 0.0064, 0.2556, 0.3269], ["In", 0.2474, 0.9973, 0.3311], ["In", 0.9982, 0.7414, 0.331], ["In", 0.2528, 0.5039, 0.3316], ["In", 0.492, 0.248, 0.3304], ["In", 0.747, 0.9976, 0.3268], ["In", 0.5044, 0.7554, 0.3281], ["In", 0.7487, 0.5007, 0.3303], ["P", 0.125, 0.125, 0.288], ["P", 0.375, 0.375, 0.288], ["P", 0.125, 0.625, 0.288], ["P", 0.375, 0.875, 0.288], ["P", 0.625, 0.125, 0.288], ["P", 0.875, 0.375, 0.288], ["P", 0.625, 0.625, 0.288], ["P", 0.875, 0.875, 0.288], ["In", 0.0, 0.0, 0.2469], ["In", 0.25, 0.25, 0.2469], ["In", 0.0, 0.5, 0.2469], ["In", 0.25, 0.75, 0.2469], ["In", 0.5, 0.0, 0.2469], ["In", 0.75, 0.25, 0.2469], ["In", 0.5, 0.5, 0.2469], ["In", 0.75, 0.75, 0.2469], ["P", 0.125, 0.375, 0.2057], ["P", 0.375, 0.125, 0.2057], ["P", 0.125, 0.875, 0.2057], ["P", 0.375, 0.625, 0.2057], ["P", 0.625, 0.375, 0.2057], ["P", 0.875, 0.125, 0.2057], ["P", 0.625, 0.875, 0.2057], ["P", 0.875, 0.625, 0.2057], ["In", 0.0, 0.25, 0.1646], ["In", 0.25, 0.0, 0.1646], ["In", 0.0, 0.75, 0.1646], ["In", 0.25, 0.5, 0.1646], ["In", 0.5, 0.25, 0.1646], ["In", 0.75, 0.0, 0.1646], ["In", 0.5, 0.75, 0.1646], ["In", 0.75, 0.5, 0.1646], ["P", 0.125, 0.125, 0.1234], ["P", 0.375, 0.375, 0.1234], ["P", 0.125, 0.625, 0.1234], ["P", 0.375, 0.875, 0.1234], ["P", 0.625, 0.125, 0.1234], ["P", 0.875, 0.375, 0.1234], ["P", 0.625, 0.625, 0.1234], ["P", 0.875, 0.875, 0.1234], ["In", 0.0017, 0.9981, 0.0852], ["In", 0.253, 0.2488, 0.0828], ["In", 0.998, 0.5012, 0.0838], ["In", 0.2561, 0.7463, 0.08], ["In", 0.5041, 0.9966, 0.083], ["In", 0.7377, 0.2634, 0.0818], ["In", 0.5004, 0.502, 0.0787], ["In", 0.7444, 0.7547, 0.0822], ["P", 0.1302, 0.3805, 0.0452], ["P", 0.3821, 0.1233, 0.0426], ["P", 0.1196, 0.875, 0.0424], ["P", 0.3895, 0.6331, 0.0339], ["P", 0.6243, 0.3848, 0.0315], ["P", 0.8792, 0.1352, 0.0513], ["P", 0.6332, 0.8895, 0.0402], ["P", 0.8596, 0.6135, 0.046], ["In", 0.9986, 0.2558, 0.007], ["In", 0.2547, 0.9956, 0.0051], ["In", 0.984, 0.7422, 0.01], ["In", 0.2391, 0.5113, 0.0013], ["In", 0.493, 0.2445, 0.9965], ["In", 0.7732, 0.029, 0.0019], ["In", 0.539, 0.7622, 0.992], ["In", 0.7657, 0.5093, 0.9877], ["O", 0.3422, 0.8607, 0.9795], ["O", 0.5043, 0.2083, 0.5998], ["Ge", 0.7516, 0.9957, 0.4455], ["O", 0.4369, 0.3182, 0.8692], ["Ge", 0.6447, 0.7291, 0.7732], ["Ge", 0.9642, 0.9939, 0.5295], ["O", 0.3673, 0.4157, 0.5817], ["Ge", 0.1665, 0.9827, 0.5808], ["O", 0.3199, 0.6181, 0.4522], ["Ge", 0.2801, 0.6888, 0.6684], ["O", 0.6541, 0.0899, 0.4242], ["O", 0.1916, 0.4728, 0.5091], ["Ge", 0.4854, 0.9132, 0.5757], ["O", 0.0557, 0.7651, 0.8984], ["O", 0.6407, 0.8536, 0.9444], ["Ge", 0.1358, 0.1416, 0.8827], ["O", 0.8656, 0.9738, 0.7694], ["Ge", 0.7411, 0.6135, 0.8555], ["O", 0.1791, 0.7192, 0.7564], ["O", 0.3986, 0.9439, 0.6997], ["O", 0.3375, 0.2924, 0.7983], ["O", 0.9068, 0.3054, 0.9078], ["O", 0.2768, 0.575, 0.6989], ["Ge", 0.3022, 0.9647, 0.8617], ["O", 0.9665, 0.4111, 0.511], ["O", 0.0043, 0.2785, 0.5821], ["O", 0.5709, 0.3395, 0.5422], ["O", 0.3781, 0.0917, 0.8593], ["O", 0.1039, 0.2552, 0.854], ["Ge", 0.5791, 0.7809, 0.9065], ["O", 0.1795, 0.8447, 0.5968], ["O", 0.3412, 0.8817, 0.824], ["Ge", 0.2159, 0.257, 0.9567], ["O", 0.1107, 0.6279, 0.9839], ["Ge", 0.2168, 0.5819, 0.7437], ["O", 0.4438, 0.8652, 0.4375], ["O", 0.8093, 0.9673, 0.6951], ["Ge", 0.1695, 0.0077, 0.4719], ["O", 0.7727, 0.0969, 0.9133], ["O", 0.7784, 0.4772, 0.6771], ["O", 0.5288, 0.859, 0.8689], ["O", 0.1781, 0.7904, 0.6805], ["Ge", 0.5307, 0.5712, 0.5029], ["O", 0.5668, 0.2092, 0.8118], ["O", 0.9739, 0.8108, 0.723], ["O", 0.6493, 0.6618, 0.8909], ["O", 0.9996, 0.3266, 0.7857], ["Ge", 0.7928, 0.7803, 0.9523], ["O", 0.8646, 0.0926, 0.4553], ["Ge", 0.9019, 0.1596, 0.9245], ["O", 0.514, 0.7198, 0.4984], ["Ge", 0.666, 0.159, 0.8444], ["O", 0.1877, 0.2915, 0.6375], ["O", 0.4532, 0.9594, 0.6214], ["O", 0.8103, 0.2938, 0.643], ["O", 0.6133, 0.8598, 0.6696], ["O", 0.8178, 0.4824, 0.9263], ["O", 0.2331, 0.6806, 0.9287], ["O", 0.1901, 0.0775, 0.6795], ["Ge", 0.0475, 0.5295, 0.5017], ["O", 0.3441, 0.1184, 0.7433], ["O", 0.7618, 0.2606, 0.8578], ["Ge", 0.8628, 0.9951, 0.8172], ["O", 0.8012, 0.3993, 0.5654], ["O", 0.3121, 0.3696, 0.4466], ["O", 0.193, 0.8657, 0.4659], ["O", 0.0238, 0.0103, 0.5744], ["Ge", 0.2691, 0.4967, 0.5553], ["O", 0.6286, 0.4566, 0.6109], ["O", 0.1644, 0.0161, 0.859], ["O", 0.849, 0.8747, 0.986], ["O", 0.2585, 0.6415, 0.6229], ["O", 0.7008, 0.671, 0.9733], ["O", 0.5759, 0.3178, 0.669], ["Ge", 0.6604, 0.4391, 0.5638], ["Ge", 0.5251, 0.1936, 0.648], ["O", 0.6618, 0.9042, 0.4713], ["O", 0.916, 0.4089, 0.9851], ["O", 0.0805, 0.317, 0.9521], ["Ge", 0.9615, 0.4227, 0.9379], ["O", 0.3186, 0.5314, 0.7746], ["O", 0.0489, 0.5539, 0.4546], ["O", 0.1924, 0.3057, 0.7342], ["O", 0.6228, 0.6983, 0.4294], ["Ge", 0.8985, 0.3869, 0.6697], ["Ge", 0.4687, 0.8788, 0.6632], ["O", 0.8223, 0.6942, 0.4818], ["O", 0.0862, 0.5119, 0.7444], ["O", 0.4618, 0.7286, 0.9343], ["O", 0.6226, 0.8717, 0.5673], ["Ge", 0.0595, 0.3672, 0.7428], ["O", 0.0547, 0.5197, 0.9174], ["Ge", 0.4486, 0.2995, 0.5664], ["Ge", 0.9147, 0.3266, 0.5469], ["Ge", 0.846, 0.8799, 0.7327], ["O", 0.6296, 0.5627, 0.5391], ["O", 0.9269, 0.6918, 0.9557], ["O", 0.6676, 0.3137, 0.927], ["O", 0.3524, 0.2271, 0.5377], ["O", 0.8979, 0.1501, 0.9724], ["O", 0.0068, 0.6384, 0.5309], ["O", 0.3158, 0.9077, 0.9061], ["O", 0.9571, 0.33, 0.7101], ["Ge", 0.3227, 0.7928, 0.9364], ["O", 0.0535, 0.2802, 0.452], ["O", 0.7096, 0.667, 0.8116], ["O", 0.4712, 0.1883, 0.9392], ["Ge", 0.0775, 0.6588, 0.9345], ["O", 0.4644, 0.0146, 0.5402], ["Ge", 0.2755, 0.7367, 0.5858], ["O", 0.9826, 0.8615, 0.5083], ["O", 0.8324, 0.7703, 0.5614], ["O", 0.1337, 0.0719, 0.4283], ["Ge", 0.7616, 0.3728, 0.8929], ["Ge", 0.5594, 0.7975, 0.4598], ["O", 0.4061, 0.7903, 0.5718], ["O", 0.7429, 0.7749, 0.7408], ["O", 0.6282, 0.0931, 0.6584], ["O", 0.8827, 0.2129, 0.5169], ["Ge", 0.1207, 0.8176, 0.7252], ["O", 0.18, 0.9444, 0.7402], ["Ge", 0.6435, 0.1655, 0.9298], ["Ge", 0.6915, 0.3874, 0.6491], ["O", 0.8179, 0.0001, 0.54], ["Ge", 0.9026, 0.74, 0.5189], ["O", 0.5773, 0.1299, 0.885], ["Ge", 0.4713, 0.8103, 0.8263], ["Ge", 0.2798, 0.0192, 0.714], ["Ge", 0.252, 0.1615, 0.6453], ["O", 0.2446, 0.0876, 0.6031], ["O", 0.6387, 0.126, 0.9772], ["O", 0.8473, 0.8998, 0.4239], ["O", 0.5621, 0.8441, 0.7896], ["O", 0.0072, 0.4434, 0.6423], ["Ge", 0.4655, 0.3147, 0.8206], ["O", 0.1428, 0.4634, 0.5792], ["O", 0.4435, 0.6649, 0.8275], ["O", 0.0249, 0.0927, 0.9102], ["Ge", 0.4227, 0.1893, 0.8927], ["O", 0.7232, 0.4684, 0.8572], ["O", 0.2553, 0.6431, 0.5492], ["O", 0.1742, 0.1402, 0.9833], ["Ge", 0.3026, 0.4889, 0.4732], ["O", 0.7873, 0.9458, 0.6184], ["O", 0.2539, 0.1975, 0.9111], ["O", 0.2966, 0.0927, 0.478], ["O", 0.5446, 0.6302, 0.7563], ["O", 0.844, 0.326, 0.4416], ["Ge", 0.9245, 0.7848, 0.8769], ["O", 0.3876, 0.1749, 0.6647], ["O", 0.517, 0.4459, 0.8067], ["O", 0.4176, 0.7414, 0.6628], ["Ge", 0.7658, 0.899, 0.5727], ["Ge", 0.9252, 0.2271, 0.4697], ["O", 0.0522, 0.0699, 0.4977], ["O", 0.8829, 0.6498, 0.8616], ["Ge", 0.0898, 0.3663, 0.6107], ["O", 0.5581, 0.4939, 0.4632], ["O", 0.8165, 0.8324, 0.9064], ["O", 0.9395, 0.1177, 0.8268], ["O", 0.396, 0.5011, 0.514], ["Ge", 0.2601, 0.2154, 0.7663], ["O", 0.9246, 0.879, 0.8391], ["Ge", 0.7097, 0.9686, 0.6594], ["O", 0.3153, 0.3526, 0.9745], ["O", 0.7232, 0.0301, 0.8301], ["Ge", 0.4539, 0.5687, 0.7898], ["Ge", 0.3433, 0.0852, 0.525], ["O", 0.1505, 0.1394, 0.7875], ["Ge", 0.0431, 0.2097, 0.8114], ["O", 0.233, 0.9906, 0.537]]}, "structure_after_r2scan": {"lattice_angstrom": [[11.81, 0.0, 0.0], [0.0, 11.81, 0.0], [0.0, 0.0, 35.879]], "sites_fractional": [["In", 0.9944, 0.991, 0.4016], ["In", 0.215, 0.2349, 0.4207], ["In", 0.9865, 0.4329, 0.4164], ["In", 0.2825, 0.7664, 0.4241], ["In", 0.511, 0.9923, 0.3991], ["In", 0.7338, 0.2403, 0.402], ["In", 0.5165, 0.5458, 0.4108], ["In", 0.8019, 0.7172, 0.4251], ["P", 0.1328, 0.365, 0.3697], ["P", 0.3657, 0.1275, 0.3752], ["P", 0.1319, 0.8553, 0.3723], ["P", 0.3759, 0.6441, 0.3696], ["P", 0.61, 0.3822, 0.3711], ["P", 0.8769, 0.1285, 0.3642], ["P", 0.6455, 0.8626, 0.3674], ["P", 0.8866, 0.5967, 0.3752], ["In", 0.0057, 0.2547, 0.3268], ["In", 0.2469, 0.9958, 0.3311], ["In", 0.9978, 0.7409, 0.331], ["In", 0.2534, 0.5045, 0.3308], ["In", 0.4912, 0.246, 0.33], ["In", 0.7479, 0.9977, 0.3268], ["In", 0.5067, 0.7573, 0.3277], ["In", 0.7474, 0.4988, 0.33], ["P", 0.125, 0.125, 0.288], ["P", 0.375, 0.375, 0.288], ["P", 0.125, 0.625, 0.288], ["P", 0.375, 0.875, 0.288], ["P", 0.625, 0.125, 0.288], ["P", 0.875, 0.375, 0.288], ["P", 0.625, 0.625, 0.288], ["P", 0.875, 0.875, 0.288], ["In", 0.0, 0.0, 0.2469], ["In", 0.25, 0.25, 0.2469], ["In", 0.0, 0.5, 0.2469], ["In", 0.25, 0.75, 0.2469], ["In", 0.5, 0.0, 0.2469], ["In", 0.75, 0.25, 0.2469], ["In", 0.5, 0.5, 0.2469], ["In", 0.75, 0.75, 0.2469], ["P", 0.125, 0.375, 0.2057], ["P", 0.375, 0.125, 0.2057], ["P", 0.125, 0.875, 0.2057], ["P", 0.375, 0.625, 0.2057], ["P", 0.625, 0.375, 0.2057], ["P", 0.875, 0.125, 0.2057], ["P", 0.625, 0.875, 0.2057], ["P", 0.875, 0.625, 0.2057], ["In", 0.0, 0.25, 0.1646], ["In", 0.25, 0.0, 0.1646], ["In", 0.0, 0.75, 0.1646], ["In", 0.25, 0.5, 0.1646], ["In", 0.5, 0.25, 0.1646], ["In", 0.75, 0.0, 0.1646], ["In", 0.5, 0.75, 0.1646], ["In", 0.75, 0.5, 0.1646], ["P", 0.125, 0.125, 0.1234], ["P", 0.375, 0.375, 0.1234], ["P", 0.125, 0.625, 0.1234], ["P", 0.375, 0.875, 0.1234], ["P", 0.625, 0.125, 0.1234], ["P", 0.875, 0.375, 0.1234], ["P", 0.625, 0.625, 0.1234], ["P", 0.875, 0.875, 0.1234], ["In", 0.0021, 0.9976, 0.0853], ["In", 0.2516, 0.2502, 0.0826], ["In", 0.9984, 0.5005, 0.0837], ["In", 0.2562, 0.7459, 0.0799], ["In", 0.5036, 0.9967, 0.0831], ["In", 0.7376, 0.2632, 0.0819], ["In", 0.5001, 0.5015, 0.0787], ["In", 0.7436, 0.7553, 0.0823], ["P", 0.129, 0.3801, 0.0441], ["P", 0.3804, 0.1232, 0.0424], ["P", 0.1188, 0.8743, 0.0419], ["P", 0.3888, 0.6324, 0.0335], ["P", 0.6245, 0.3835, 0.0313], ["P", 0.8785, 0.1345, 0.0516], ["P", 0.6318, 0.8894, 0.0398], ["P", 0.8578, 0.6121, 0.0462], ["In", 0.9978, 0.2516, 0.0066], ["In", 0.2534, 0.9956, 0.005], ["In", 0.9812, 0.7417, 0.0102], ["In", 0.2384, 0.5108, 0.0005], ["In", 0.496, 0.2401, 0.9972], ["In", 0.7723, 0.0271, 0.0026], ["In", 0.5349, 0.761, 0.9926], ["In", 0.766, 0.5084, 0.9884], ["O", 0.3402, 0.8584, 0.9795], ["O", 0.5158, 0.2029, 0.5987], ["Ge", 0.757, 0.9903, 0.4454], ["O", 0.4295, 0.3116, 0.8691], ["Ge", 0.6394, 0.724, 0.7739], ["Ge", 0.9745, 0.9863, 0.5288], ["O", 0.3674, 0.4005, 0.5795], ["Ge", 0.1805, 0.9704, 0.5814], ["O", 0.3285, 0.6087, 0.4502], ["Ge", 0.2794, 0.6804, 0.6689], ["O", 0.6589, 0.0871, 0.4258], ["O", 0.1948, 0.4702, 0.5081], ["Ge", 0.4973, 0.8979, 0.5749], ["O", 0.0527, 0.7628, 0.8993], ["O", 0.6367, 0.8512, 0.9445], ["Ge", 0.1321, 0.1391, 0.8824], ["O", 0.8617, 0.9657, 0.7704], ["Ge", 0.738, 0.6112, 0.8565], ["O", 0.1748, 0.7152, 0.7565], ["O", 0.3994, 0.9466, 0.6972], ["O", 0.331, 0.2838, 0.7984], ["O", 0.9017, 0.3023, 0.907], ["O", 0.2782, 0.5694, 0.7006], ["Ge", 0.2968, 0.9594, 0.8621], ["O", 0.9653, 0.4168, 0.5102], ["O", 0.0078, 0.2772, 0.5802], ["O", 0.5752, 0.3324, 0.5402], ["O", 0.3767, 0.0835, 0.8602], ["O", 0.1001, 0.2514, 0.8529], ["Ge", 0.5752, 0.7779, 0.9068], ["O", 0.2075, 0.8397, 0.6019], ["O", 0.3351, 0.8741, 0.8248], ["Ge", 0.2123, 0.2581, 0.9562], ["O", 0.1075, 0.6273, 0.9845], ["Ge", 0.214, 0.5775, 0.7447], ["O", 0.447, 0.8629, 0.438], ["O", 0.8038, 0.9629, 0.6967], ["Ge", 0.1787, 0.9991, 0.4708], ["O", 0.7687, 0.0946, 0.9128], ["O", 0.7785, 0.4773, 0.6748], ["O", 0.5244, 0.8554, 0.869], ["O", 0.1716, 0.7771, 0.6801], ["Ge", 0.5331, 0.5684, 0.5021], ["O", 0.5608, 0.2016, 0.8119], ["O", 0.9697, 0.806, 0.7228], ["O", 0.6443, 0.6579, 0.8912], ["O", 0.9945, 0.3207, 0.7845], ["Ge", 0.7897, 0.7775, 0.9529], ["O", 0.8762, 0.0819, 0.456], ["Ge", 0.8981, 0.157, 0.924], ["O", 0.5174, 0.717, 0.4984], ["Ge", 0.661, 0.1542, 0.8447], ["O", 0.1844, 0.2901, 0.6378], ["O", 0.4548, 0.9518, 0.619], ["O", 0.8104, 0.2912, 0.6425], ["O", 0.6122, 0.8551, 0.6681], ["O", 0.8147, 0.4793, 0.926], ["O", 0.23, 0.6762, 0.9291], ["O", 0.1903, 0.0751, 0.6776], ["Ge", 0.0524, 0.5301, 0.5], ["O", 0.3392, 0.1138, 0.7423], ["O", 0.7546, 0.2583, 0.8572], ["Ge", 0.8583, 0.9907, 0.818], ["O", 0.8029, 0.3923, 0.5647], ["O", 0.3142, 0.3594, 0.4473], ["O", 0.1966, 0.8561, 0.4652], ["O", 0.0361, 0.9793, 0.5737], ["Ge", 0.275, 0.4904, 0.5536], ["O", 0.6277, 0.4497, 0.6092], ["O", 0.1609, 0.0147, 0.8579], ["O", 0.848, 0.8729, 0.9859], ["O", 0.2665, 0.6285, 0.6237], ["O", 0.6977, 0.6695, 0.9738], ["O", 0.578, 0.3136, 0.6685], ["Ge", 0.6625, 0.4329, 0.5621], ["Ge", 0.5272, 0.1901, 0.647], ["O", 0.6673, 0.8989, 0.4717], ["O", 0.9146, 0.4058, 0.9848], ["O", 0.0751, 0.3115, 0.9497], ["Ge", 0.9585, 0.4193, 0.9375], ["O", 0.3137, 0.5278, 0.7762], ["O", 0.0579, 0.5497, 0.4527], ["O", 0.1889, 0.3014, 0.7338], ["O", 0.6239, 0.6937, 0.4294], ["Ge", 0.8989, 0.3869, 0.6679], ["Ge", 0.4676, 0.8751, 0.6616], ["O", 0.8243, 0.6818, 0.4812], ["O", 0.0837, 0.5078, 0.7444], ["O", 0.4575, 0.725, 0.9339], ["O", 0.6371, 0.8624, 0.5694], ["Ge", 0.0562, 0.3634, 0.7422], ["O", 0.0522, 0.5171, 0.9176], ["Ge", 0.4545, 0.2884, 0.5644], ["Ge", 0.9186, 0.3257, 0.5449], ["Ge", 0.8414, 0.8735, 0.7335], ["O", 0.6313, 0.5577, 0.5385], ["O", 0.9228, 0.6876, 0.9559], ["O", 0.6632, 0.311, 0.9267], ["O", 0.3649, 0.2082, 0.5362], ["O", 0.8957, 0.1468, 0.9718], ["O", 0.0181, 0.6438, 0.5282], ["O", 0.3059, 0.9048, 0.9069], ["O", 0.9559, 0.3303, 0.7084], ["Ge", 0.319, 0.7889, 0.9368], ["O", 0.054, 0.2759, 0.4509], ["O", 0.7048, 0.6676, 0.8129], ["O", 0.4671, 0.1856, 0.9396], ["Ge", 0.074, 0.6556, 0.9351], ["O", 0.4805, 0.9965, 0.5385], ["Ge", 0.291, 0.7254, 0.5873], ["O", 0.971, 0.863, 0.5018], ["O", 0.8458, 0.7696, 0.5608], ["O", 0.1392, 0.0679, 0.4287], ["Ge", 0.7577, 0.3699, 0.8929], ["Ge", 0.5629, 0.7947, 0.4596], ["O", 0.4264, 0.7689, 0.574], ["O", 0.7387, 0.7683, 0.7414], ["O", 0.6273, 0.0876, 0.6584], ["O", 0.8906, 0.2113, 0.5152], ["Ge", 0.1168, 0.8108, 0.7244], ["O", 0.1786, 0.9381, 0.7376], ["Ge", 0.6401, 0.1628, 0.9298], ["Ge", 0.6913, 0.3848, 0.6478], ["O", 0.831, 0.0032, 0.5432], ["Ge", 0.9057, 0.7371, 0.5166], ["O", 0.5731, 0.1261, 0.8854], ["Ge", 0.4662, 0.8049, 0.8269], ["Ge", 0.2778, 0.0155, 0.7122], ["Ge", 0.2515, 0.161, 0.6438], ["O", 0.2423, 0.0901, 0.6013], ["O", 0.637, 0.1242, 0.9773], ["O", 0.8484, 0.8935, 0.4228], ["O", 0.5539, 0.8383, 0.7892], ["O", 0.0068, 0.4427, 0.6401], ["Ge", 0.4593, 0.3065, 0.8209], ["O", 0.1483, 0.4609, 0.5784], ["O", 0.4408, 0.6588, 0.8283], ["O", 0.0197, 0.0891, 0.9087], ["Ge", 0.4174, 0.1837, 0.8933], ["O", 0.721, 0.4661, 0.8571], ["O", 0.2619, 0.6382, 0.5499], ["O", 0.1722, 0.1423, 0.9838], ["Ge", 0.3065, 0.4816, 0.4722], ["O", 0.7953, 0.9427, 0.62], ["O", 0.2503, 0.1936, 0.9108], ["O", 0.3103, 0.0734, 0.4778], ["O", 0.5416, 0.6224, 0.7572], ["O", 0.842, 0.3215, 0.4406], ["Ge", 0.9218, 0.7822, 0.8778], ["O", 0.3879, 0.1757, 0.6624], ["O", 0.5113, 0.4376, 0.807], ["O", 0.4151, 0.7386, 0.6646], ["Ge", 0.779, 0.8967, 0.5738], ["Ge", 0.9251, 0.2239, 0.4673], ["O", 0.0724, 0.0622, 0.5009], ["O", 0.8797, 0.6485, 0.8617], ["Ge", 0.0914, 0.365, 0.6092], ["O", 0.5587, 0.4892, 0.4628], ["O", 0.8124, 0.8289, 0.9067], ["O", 0.9321, 0.1159, 0.8258], ["O", 0.3984, 0.4969, 0.5137], ["Ge", 0.2547, 0.2092, 0.7658], ["O", 0.9236, 0.878, 0.8404], ["Ge", 0.7099, 0.9638, 0.6593], ["O", 0.3102, 0.3564, 0.9724], ["O", 0.7185, 0.0252, 0.8303], ["Ge", 0.4505, 0.5621, 0.7909], ["Ge", 0.3573, 0.0657, 0.5241], ["O", 0.1434, 0.1332, 0.786], ["Ge", 0.0383, 0.2049, 0.8108], ["O", 0.2535, 0.9687, 0.5391]]}, "definitions": "The barrier for holes is the channel's valence edge less the insulator's, and that for electrons is the insulator's conduction edge less the channel's. By our own rule, the glass's valence edge passes over one filled level for every 20 anions, which in oxides usually puts it 0.2 to 0.7 eV under the highest, and with nitrogen can put it further. Its conduction edge passes over up to as many empty levels that are spread over fewer than ten atoms.", "run_times": ["r²SCAN and HSE06 on the channel's crystal in our DFT code (8 atoms): 28 s on 16 vCPUs (AMD EPYC).", "melt, quench and vibrations of the glass with PET-MAD, 6 runs (114 atoms): 2,234 to 2,953 s each on 4 vCPUs (AMD EPYC).", "r²SCAN relaxation of the glass in our DFT code, 6 runs (114 atoms): 148 to 634 s each on 16 vCPUs (AMD EPYC, Intel Xeon).", "levels of the glass in our DFT code, once with HSE06 and twice with dielectric-dependent PBE0, 6 runs (114 atoms): 408 to 4,064 s each on 16 vCPUs (AMD EPYC, Intel Xeon).", "melt and quench of the insulator on the channel with PET-MAD, 10 runs (259 atoms): 1,018 to 1,522 s each on 16 vCPUs (AMD EPYC, Intel Xeon).", "r²SCAN relaxation of the stack in our DFT code, 10 runs (259 atoms): 224 to 1,243 s each on 16 vCPUs (AMD EPYC, Intel Xeon)."]}